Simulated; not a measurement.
{"material": "amorphous La₅₉Si₃₀Al₁₁ oxide", "nominal_atomic_percent": {"Al": 4.15, "La": 22.26, "O": 62.26, "Si": 11.32}, "how_its_cells_were_made": "The learned potential PET-MAD-S 1.6 cooled 6 melts of about 98 atoms (starting temperature 3500 to 4400 K) at 77 to 97 K/ps, with its pressure corrected to DFT's, to 45% of their starting temperature, and then to 300 K in a few ps. VASP, in r²SCAN+rVV10 without spin, then relaxed each glass's atoms and volume at 0 K. Springs kept the hot anions from pairing. So fast a quench leaves more disorder than a real glass has, and the composition may really crystallise or unmix.", "cell": "Number 3 of 6. One cell's values scatter about the glass's.", "atoms_in_the_cell": {"Al": 4, "La": 22, "O": 63, "Si": 12}, "structure": {"method": "A learned potential's quench, last relaxed in r²SCAN+rVV10 by our DFT code.", "cubic_cell_side_angstrom": 11.518, "positions_angstrom": {"Al": [[0.71, 9.84, 11.12], [10.06, 5.95, 2.23], [8.72, 9.16, 9.82], [8.77, 7.26, 7.53]], "La": [[9.74, 10.66, 6.7], [0.14, 7.39, 8.65], [3.9, 7.64, 3.52], [9.03, 0.24, 11.3], [8.42, 8.85, 2.37], [0.41, 5.36, 4.57], [11.48, 2.53, 2.34], [6.29, 10.92, 8.58], [1.71, 1.23, 10.49], [10.42, 3.48, 8.05], [6.85, 5.03, 2.13], [2.62, 9.85, 7.54], [3.21, 3.62, 1.54], [3.18, 11.41, 2.15], [2.61, 4.49, 9.27], [8.39, 6.37, 10.55], [3.82, 8.92, 11.09], [8.64, 3.07, 4.97], [0.97, 1.67, 5.89], [5.38, 7.18, 7.82], [6.7, 3.09, 8.94], [4.3, 4.12, 4.92]], "O": [[3.95, 9.16, 1.83], [2.7, 7.54, 7.41], [10.64, 1.14, 4.01], [1.75, 7.1, 2.72], [9.77, 10.01, 4.31], [1.3, 3.63, 11.45], [5.26, 6.82, 5.42], [7.67, 8.07, 8.78], [4.43, 4.5, 11.24], [1.14, 5.5, 7.18], [10.3, 4.47, 10.72], [9.01, 2.42, 9.82], [5.92, 0.63, 1.6], [6.1, 6.57, 0.27], [9.52, 5.89, 8.36], [2.88, 9.36, 5.05], [7.17, 6.98, 3.55], [10.08, 8.12, 10.12], [8.16, 9.48, 11.47], [4.02, 1.56, 0.15], [5.79, 0.6, 4.3], [8.28, 0.53, 4.55], [5.15, 10.79, 10.91], [4.53, 5.19, 2.84], [9.27, 11.26, 2.09], [8.65, 10.69, 9.0], [1.08, 2.85, 8.77], [4.14, 2.83, 8.95], [9.69, 2.42, 0.83], [4.38, 2.26, 3.03], [7.07, 10.61, 6.32], [10.72, 7.43, 2.96], [11.27, 11.29, 10.83], [4.1, 6.75, 9.96], [1.98, 0.21, 4.18], [5.53, 1.34, 7.52], [2.26, 10.62, 0.09], [7.79, 4.13, 11.41], [6.74, 4.75, 4.82], [11.42, 5.2, 1.4], [0.39, 8.69, 0.9], [1.42, 9.2, 9.58], [6.62, 1.28, 10.57], [8.15, 3.21, 7.17], [4.7, 9.28, 8.49], [3.31, 2.43, 6.37], [3.02, 0.54, 8.22], [10.07, 8.36, 7.17], [7.01, 2.69, 2.99], [0.72, 10.47, 6.03], [1.68, 1.52, 1.43], [7.65, 6.83, 6.29], [6.23, 5.45, 9.41], [0.88, 9.53, 3.33], [8.72, 6.5, 1.33], [2.65, 6.01, 5.1], [6.87, 9.83, 3.72], [10.93, 3.61, 5.7], [0.9, 5.96, 10.4], [9.7, 4.71, 3.4], [3.84, 5.22, 7.25], [1.64, 3.68, 3.64], [10.68, 1.18, 7.12]], "Si": [[5.41, 0.75, 0.0], [6.94, 11.03, 4.76], [9.59, 11.46, 3.66], [3.97, 1.78, 7.72], [5.21, 5.8, 10.68], [2.58, 6.11, 6.71], [1.56, 10.22, 4.64], [0.6, 8.18, 2.42], [5.86, 1.58, 2.97], [6.78, 6.39, 5.0], [0.26, 4.88, 11.38], [9.16, 3.32, 11.15]]}}, "density": {"method": "The volume that VASP's r²SCAN+rVV10 gave after the learned potential's quench.", "known_error": "It was 4% from the measured density (root mean square) in 45 oxide glasses and dense films.", "g_per_cm3": 4.9}, "thermal_conductivity": {"method": "Calculated by the harmonic theory of Allen and Feldman, in r²SCAN+rVV10 without spin, by our plane-wave PAW DFT code. That relaxed the cell's atoms again at its volume, to 0.003 eV/Å, and found its force constants by perturbation theory, at 500 eV and Γ. They were interpolated to 4×4×4 wavevectors, with the long-ranged forces of the Born charges. A mode's diffusivity sums its couplings to the others by the heat flux, and we gave that sum's delta function a Gaussian's standard deviation of 1 meV, which is four spacings of the lower half of the modes. The modes have Bose–Einstein statistics, and the structure is frozen at every temperature. Anharmonicity, the long free paths of sound waves, any electrons' heat and a film's interfaces are left out.", "known_error": "It usually reads low, and it failed its check on films. For about 55 bulk oxide glasses at room temperature, it gave a median 0.8 of the measured value, and 0.65 to 1.1 for eight in ten. About a quarter of those were measured as diffusivities, which we multiplied by our own heat capacities. For 19 oxide and nitride films the median was 0.8 too, but that range was 0.5 to 1.6, and it predicted the changes between one laboratory's films no better than assuming none. In–Zn and In–Ga–Zn oxides read 0.45 to 0.75, and no oxide of Hf or Zr could be checked. Other temperatures are nearly unchecked, and the cold values can be much lower still, as Si₃N₄'s was at 100 K.", "at_300_k_w_per_m_k": 0.614, "along_x_y_and_z_at_300_k_w_per_m_k": [0.568, 0.612, 0.66], "by_temperature_w_per_m_k": {"100 K": 0.353, "150 K": 0.46, "200 K": 0.532, "250 K": 0.58, "300 K": 0.614, "400 K": 0.656, "500 K": 0.679, "600 K": 0.694}}, "dielectric_response": {"method": "Perturbation theory in r²SCAN+rVV10 by our DFT code, on a shifted 2×2×2 mesh, with the ions' part from the harmonic modes at Γ. One soft mode can dominate that part in a cell.", "known_error": "These weren't themselves checked against measurements. In 356 oxide cells both constants were a median 2% above those of a method in VASP, whose static constant erred by about 25% against measured oxides. That one was 1.6 to 1.8 times too high for five of nine films with much La or Zr, and only 0.4 to 0.6 of the four highest measured constants, those of Nb₂O₅, SrTa₂O₆, LaLuO₃ and a bismuth borate.", "electronic_dielectric_constant": 3.42, "static_dielectric_constant": 16.1, "mean_born_charges_e": {"Al": 2.61, "La": 4.01, "O": -2.16, "Si": 3.12}}, "run_times": ["r²SCAN+rVV10 relaxation, perturbation theory with a field and Allen–Feldman sums in our DFT code (101 atoms): 813 s on 16 vCPUs (AMD EPYC)."]}